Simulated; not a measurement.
{"formula": "MgAu4Ga", "space_group": "Cmmm", "property": "electric field gradients and quadrupole couplings", "method": {"name": "r²SCAN", "program": "dft", "known_error": "These runs use's own PAW data, which differ from the ground state's."}, "notes": ["The gradients are for atoms at rest. Vzz is the tensor's principal value of largest size. A coupling is the size of eQVzz/h, for the isotope's tabulated quadrupole moment Q (Stone, IAEA, INDC(NDS)-0833, 2021). A site's number counts its element's sites in the structure's order.", "Spin–orbit coupling is left out, which can move the gradients at and beside Au. In our tests it moved some heavy elements' by next to nothing, and Bi's in Bi₂Se₃ by over half."], "caution": "Some of these results are doubtful; see the notes after them.", "structure": {"cell": {"a": 4.784, "b": 8.945, "c": 4.809}, "sites": [["Mg", "2a", 0, 0, 0], ["Au", "4i", 0, 0.3412, 0], ["Au", "4j", 0, 0.1586, 0.5], ["Ga", "2c", 0.5, 0, 0.5]], "relaxed_in": "r²SCAN", "starting_structure": "a calculated one from the Alexandria database"}, "values": {"sites": {"Mg": {"Vzz_1e21_V_per_m2": -0.28, "asymmetry": 0.55, "isotope": "25Mg", "quadrupole_coupling_size_MHz": 1.34, "highest_NQR_line_MHz": 0.382}, "Au1": {"Vzz_1e21_V_per_m2": -15.9, "asymmetry": 0.14, "Vzz_axis": "along b (along its bonds to Au and Mg)", "isotope": "197Au", "quadrupole_coupling_size_MHz": 210, "highest_NQR_line_MHz": 105}, "Au2": {"Vzz_1e21_V_per_m2": -10.5, "asymmetry": 0.27, "Vzz_axis": "along b (along its bonds to Au and Ga)", "isotope": "197Au", "quadrupole_coupling_size_MHz": 139, "highest_NQR_line_MHz": 70.3}, "Ga": {"Vzz_1e21_V_per_m2": 1.87, "asymmetry": 0.04, "isotope": "69Ga", "quadrupole_coupling_size_MHz": 7.73, "highest_NQR_line_MHz": 3.87}}}, "ground_state": {"method": "r²SCAN", "program": "dft", "energy_above_hull_meV_per_atom": 58, "magnetic_order": "none"}, "notes_on_the_results": {"notes": ["By Löwdin's projections in the DFT code, Au1's d orbitals hold 9.76 electrons, and dxy + dx²−y² − (dxz + dyz)/2 − dz² is 0.00, with z along the axis of Vzz; Au2's d orbitals hold 9.73 electrons, and dxy + dx²−y² − (dxz + dyz)/2 − dz² is +0.02, with z along the axis of Vzz. These counts move charge from anions to cations, so they compare only between sites with like neighbours, and to about 0.03 electron. A positive imbalance makes Vzz more positive, but uneven p orbitals, which aren't counted, often outweigh it.", "The gradient at Au1 and Au2 is less sure than the known error says. Those of linear gold(I) were 11 to 38% too small, and those of square-planar gold(III) up to 1.9 mm/s off, most of all where the measured one is near zero.", "At Mg and Ga, a coarser mesh of k-points may change the gradient by up to a quarter, or by 0.04 × 10²¹ V/m² where it is small."]}, "run_times": {"this_property": ["r²SCAN single point with electric field gradients (6 atoms, 3,888 k-points): 3.2 min on 4 vCPUs (Intel Xeon).", "r²SCAN single point with electric field gradients on a coarser k-mesh as a check (6 atoms, 1,890 k-points): 62 s on 4 vCPUs (Intel Xeon).", "r²SCAN single point (6 atoms, 800 k-points): 22 s on 4 vCPUs (AMD EPYC).", "Together these used 18 vCPU-minutes."]}}